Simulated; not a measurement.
{"film": "Ru", "face": "Ru(10-11)", "precursor": "Ru(chd)(CO)3", "co_reactants": ["N2H4"], "abbreviations": {"chd": "1,3-cyclohexadiene, C6H8", "C6H6": "benzene, C6H6"}, "about": "A calculated cycle of thermal atomic layer deposition (ALD), in growth on one face of the film itself, so it says nothing of nucleation on another material. Its values are calculated, and use a measurement only where they say so. The precursor and the process may never have been tried, and volatility wasn't calculated. * marks an adsorbed species, (g) a gas and (s) a solid. Formulas show which atoms are joined, and no multiple bonds.", "caveat": "In rev-vdW-DF2's tests of this slab with Cl, CO and an adatom, a finer k-mesh than the energies' moved an energy of adsorption by up to 0.02 eV (1.0%), a wider cell (where the site was the same) by 0.008 eV (0.4%), and more held layers by 0.09 eV (4.8%), where the percentages are of those energies' mean size.", "series": ["Thermal ALD on Ru(10-11) with N2H4, in which the metal's precursor changes", "Thermal ALD on Ru(10-11) from Ru(chd)(CO)3, in which the co-reactant changes", "Thermal ALD from Ru(chd)(CO)3 and N2H4, in which the film or its face changes"], "conditions": "Ru(chd)(CO)3 at 10 Pa for 2 s, then N2H4 at 100 Pa for 10 s, each followed by 5 s in vacuum.", "method": {"slab": "The slab was cut from the crystal at rev-vdW-DF2's lattice (a = 2.711, c = 4.276 Å), and is 6.5 Å thick, with its lowest 50% of atoms held. In rev-vdW-DF2 its surface energy is 10% above that of the lowest face that was tried, (0001).", "dft": "Plane-wave PAW DFT in our DFT code. Each adsorbed fragment and each step was calculated alone on a slab about 11 to 14 Å wide. Learned potentials proposed poses and paths, and rev-vdW-DF2 gave the structures and the adsorbates' harmonic vibrations. r²SCAN+rVV10, optB88-vdW and RPBE are single points on those. optB88-vdW is close kin to rev-vdW-DF2, so their agreement shows little. RPBE has no dispersion, and can leave a molecule unbound on those structures, which acts as a false barrier to its landing, so its kinetics means little for bulky precursors.", "network": "The steps were listed by rule: the loss of each ligand, the scissions of small fragments, chosen transfers of H and of ligands, and the ways to volatile products. A step outside that list may be faster. A metal complex or silane that any of our cycles doses is taken only in the pose in which it lands, even where a step makes it on the face. Some have a form that is lower by 0.2 to about 2 eV, so such a step can be far too slow. A larger ligand breaks down only by the one or two routes that a rough search with the learned potential PET-MAD found easiest, and takes H in one order. That choice matters: for one Ru precursor, adding other cycles' carbon fragments cut the growth 7 to 600 times, and the precursor's own deposition thousands of times.", "rates": "Harmonic transition-state theory, on the adsorbates' own modes less a saddle's lowest, with those under 50 cm⁻¹ raised to that, and ideal gases with their full entropy. There's no tunnelling, and equivalent paths count once. Diffusion and a molecule's landing in its adsorbed state are assumed to have no barrier. An atom joins or leaves a solid, with no barrier, as a bare adatom. On a flat face a lone one usually lies well above the solid, so the last ligand may leave more easily at a real step or island. A metal atom can also do so with one of the face's O, as at a kink, and in a further run with one halogen. Either can give etching, which may or may not be real. Where DFT's layers of a compound film's own elements, or of Al or Zn, gather into islands, atoms also pass straight between those and the solids, which can speed etching as well as growth, though a step's values are a lone adatom's. Other atoms first have to leave theirs.", "simulation": "Our own mean-field rate equations, with 15 sites a nm² and nothing fitted to measurements, ran from the clean face for up to 100 cycles. Residues can go on building up for thousands, so even a growth that isn't marked as still changing may later fall, or stop. By-products never return, one with a metal, Si or B but no C or H leaves no faster than its vapour pressure in that functional allows (where it isn't also a reactant, and the calculated solids and 100 Pa of O2 can make it up; RPBE's is often many powers of ten above the others', and can give false etching), and the face keeps its structure. In a cycle, residues stay on top and block the face, and a solid that their chemical potentials favour is only noted. The precursor was also run by itself, on the steps that all its cycles on this face share, and once more with its metal's carbides, nitrides, oxides and phosphides free to grow and one atomic layer of the film within reach. Any carbon of its own can also become graphite, with no barrier, in a third such run, and in no other. In those three its own O, and its N except on a nitride, are crowded as its other fragments are. No other solid has a surface of its own, so the model can miss the growth of an oxide that ends a real window. The cycles ended sooner only where they repeated exactly, or were very slow to integrate. Any others are marked as still changing if their deposit varied by over 5% plus 0.005 atoms a nm² in the last 30, unless they swing. A swing's mean can depend on the time steps. Bare foreign adatoms that are under 1e-20 a site name no solid, unless the face also holds islands of them, or bare carbon chains.", "crowding": "A fragment's binding weakens as in DFT's layers of it, or of one with the same two or more atoms other than H, and steeply beyond the densest, which a small cell can make too sharp for a large ligand. Any other, and NH3, is raised by the layer's spreading pressure times its van der Waals footprint, and if it's volatile by at most its binding. Any attraction in DFT's layers is left out, unless single atoms gather into islands. A gas with a calculated vapour pressure counts as volatile above 1e-4 Pa, a sharp switch that can itself start or stop the growth. Only this cycle's own layers lend their curves, so another cycle on this face may crowd the same fragment differently. A molecule that may lie on top of the layer takes almost no room, so one that evaporates slowly can pile up past a layer. A metal complex's saddle is raised as its reactants are, and any other by the mean of its two sides. There are no hydrogen bonds between unlike species, so NH3 and H2O are hindered too much. In 5678 of our rev-vdW-DF2 calculations of a fragment or a saddle in a layer of another, made after this rule was chosen, the mean rise was 0.52 eV, and 0.80 eV by this rule, whose mean error was 0.50 eV (77% of the rises' mean size). 40% of those layers were of O, CO, Cl or F, and 75% on pure metals. A full layer can jam, since a step's products need their whole size in it, which can give a false lack of growth. Growth can be very sensitive to those sizes: making one residue 7% smaller cut one cycle's a hundredfold, and giving fragments that differ only in H their own sizes, in place of one, moved some onsets by over 200 K, in several functionals alike. The model also assumes that H crowds only H, that bare metal atoms crowd only each other, that a co-reactant's own O, N, halogen, Si, B, Al or Zn species crowd only each other (but for O beside a halide or oxide precursor), and that all the rest crowd each other. In DFT's layers those groups do crowd each other. The assumption stands in for a real layer's defects and for reactions on top of it, so the groups' amounts can add up to more than a real face holds. One further run has a single group. Where a layer was calculated in two cells, and its lone fragment binds more strongly in the wider one than in the narrower, that gain is left out, as is any smaller repulsion."}, "checks_against_measurements": ["This model missed our pass mark against published processes (70% of each outcome right, and temperatures within 50 K, better than guessing their median and 75% in order). So did an earlier version, whose cases guided its changes. It ran at its own doses, on flat faces, and is fitted to no case, but wasn't built blind to any. Growth counted, self-limited or not, at any temperature that the paper tried, unless one foreign solid stayed favoured. The figures are rev-vdW-DF2's. Its new cases are too few for a pass. Of 6 processes that grew the metal, it grew it in 3, but all of those are just old cases with one more dose. In 6 that grew an oxide or a nitride, it grew no metal, but nothing else either. For 7 precursors, its temperatures of decomposition were a mean 219 K from the published ones (42% of the absolute temperature; +162 K with its sign), or 120 K (23%; +40 K) if their carbon can become graphite, against 85 K for guessing their median. Many of the published ones are only upper bounds, and one is disputed. On the old cases, which are no test of the changes, it grew the metal in 19 of the 24 that did (RPBE in 4, and rev-vdW-DF2 in 2 if every adsorbate crowds every other), and wrongly in 3 of the 11 that didn't. It was off by 78 K (16%; +58 K) in 18 lowest reported temperatures of growth, against 47 K for guessing, and by 267 K (50%; +255 K) in 8 of decomposition, or 126 K (24%; +37 K) with graphite, against 86 K. Temperatures outside 50 to 650 °C count as those ends, and without graphite 9 of the 15 precursors didn't decompose below 650 °C. Most of the processes that grew the metal burn the ligands of Ru, Rh or Ir, and none confirms the model's growth from a chloride, or of a silicide or an aluminide.", "The model also missed our pass mark on published processes for Co, Cu, Ni, Pt, W and four nitrides, with no silicide or aluminide among them. They were listed beforehand, but the model was then changed after runs on closely related cycles, and a few weren't calculated. In rev-vdW-DF2 it grew the metal in 13 of 15 that did (7 if every adsorbate crowds every other, and 4 in RPBE), though two of those were only a Cu precursor's own decomposition. The count stayed at 13 until more of nitrogen's steps were added, which made it 14, but that came after these results had been seen, so the gain is no test. It grew the metal in just 2 of 12 more that had been set aside as poorer tests. It grew a conducting nitride in 2 of 10 that did, and only from 450 °C. Of 28 that gave an oxide, another nitride or nothing, it wrongly grew the conductor in 11 (4 with that crowding), and nothing in 14. With O₂ or O₃ as the only co-reactant, all 12 processes of Co, Cu, Ni and W really gave oxides, but it gave the metal in 7. It was off by a mean 122 K (23% of the absolute temperature; +89 K with its sign) in 11 lowest reported temperatures of growth, most of all on the nitrides, against 79 K for guessing their median. In 11 temperatures of decomposition, many only bounds and none on Cu or Ni, it was off by 264 K (51%; +264 K), or 135 K (26%; +84 K) with graphite, against 66 K. Those figures count as 650 °C the 2 that didn't grow below that, and the 7 that didn't decompose (1 with graphite).", "Against the tabulated enthalpies of 26 whole reactions of 12 precursors (halides, carbonyls and RuO₄), for each molecule of precursor, the mean absolute error was 1.57 eV (47% of the mean size) in rev-vdW-DF2, 1.59 (47%) in r²SCAN+rVV10, 1.94 (57%) in optB88-vdW and 1.76 (52%) in RPBE. Every one was too far uphill in every method, so the methods' spread doesn't show this error. VASP repeated three of them in all but RPBE, and was a further 0.05 to 0.36 eV uphill (2% to 13% of the error). In rev-vdW-DF2, 93 differences between them of over 0.3 eV (5.1 on average) were 15% off, and 95% had the right sign. So rev-vdW-DF2 missed our pass mark (0.5 eV and 15%). For 3 that burn two precursors' ligands, the mean absolute error was 5.53 eV (8.9% of the mean size) in rev-vdW-DF2, 4.46 (7.1%) in r²SCAN+rVV10, 5.67 (9.1%) in optB88-vdW and 4.88 (7.8%) in RPBE. So rev-vdW-DF2 missed our pass mark (the same).", "Against 15 barriers of small molecules on Ru, Rh, Ir and NiAl, derived from measurements (three are those of functionals that match molecular beams, one of them RPBE), the mean absolute error was 0.41 eV (46% of the mean size) in rev-vdW-DF2, 0.50 (55%) in r²SCAN+rVV10, 0.35 (39%) in optB88-vdW and 0.16 (18%) in RPBE. On average rev-vdW-DF2 put the 7 from the gas 0.56 eV (77%) too low, the 5 splittings on the surface 0.29 eV (31%) too low and the 3 recombinations 0.28 eV (22%) too high. In rev-vdW-DF2, 29 differences between them of over 0.2 eV (0.87 on average) were 58% off, and 86% had the right sign. So rev-vdW-DF2 missed our pass mark (0.2 eV and 25%, with differences under 50% off and 85% right in sign). RPBE met it. Trends between faces are barely tested. No measured case had a halogen, a precursor or a large ligand, or was on Mo or a silicide.", "Against 9 binding energies of H, O and small molecules on Ru, Rh and Ir, derived from measurements, the mean absolute error was 0.33 eV (29% of the mean size) in rev-vdW-DF2, 0.49 (43%) in r²SCAN+rVV10, 0.33 (29%) in optB88-vdW and 0.29 (25%) in RPBE. In rev-vdW-DF2, all of them were too strong. RPBE's error is mostly that of NH₃ and two alkanes, which it binds too weakly or not at all. In rev-vdW-DF2, 7 differences between them of over 0.2 eV (0.61 on average) were 25% off, and 100% had the right sign. So rev-vdW-DF2 missed our pass mark (0.2 eV and 25%, with differences under 50% off and 85% right in sign). Trends between faces are barely tested. No measured case had a halogen, a precursor or a large ligand, or was on Mo or a compound."], "this_network": {"fragments": 86, "steps": {"with a saddle": 120, "with no saddle on their lowest proposed path": 3, "with an estimated top": 2}, "layers": 17}, "how_steps_are_given": "Each functional's list is the reaction energy and the barrier (electronic, in eV), and log10 of the rate constant per second at 200, 300 and 400 °C. All are for the bare face, and count from reactants that lie apart, so crowding changes them. A rate is the constant times each reactant's coverage, and a landing's is for one site at its dose's pressure. The bonds and the prefactor are rev-vdW-DF2's, and the prefactor goes with the electronic barrier at 300 °C. The lists of fastest steps rank only scissions, chosen transfers and desorption, and not additions or most other reverse steps, which may be faster.", "cycle": {"simulation": "rev-vdW-DF2's at 75 °C", "outcome": "unlimited growth, with solid C favoured", "its last cycle's balance for each Ru atom, to two figures, without traces but with side reactions, which an endless supply of gas can make huge": "Ru(chd)(CO)3(g) + 0.61 N2H4(g) → Ru(s) + C6H6(g) + 3 CO(g) + 2.2 H2(g) + 0.61 N2(g)", "doubt": "For its gases to leave at 75 °C, the model's crowding has to weaken their binding: C6H6's by at least 1.4 eV. On a real face they may stay, or react in another way.", "route": "One closed route along that cycle's net flows, for one unit of Ru. Others run beside it, so its net reaction needn't be the balance. On balance this route takes up no N2H4.", "net": {"reaction": "Ru(chd)(CO)3(g) → Ru(s) + C6H6(g) + 3 CO(g) + H2(g)", "electronic energy, and free energy at 200, 300 and 400 °C with each gas at 1 bar, in eV": {"rev-vdW-DF2": [2.6, -0.44, -0.99, -1.54], "r²SCAN+rVV10": [2.89, -0.15, -0.7, -1.25], "optB88-vdW": [2.48, -1.12, -1.66], "RPBE": [2.16, -0.88, -1.43, -1.98]}, "by_other_methods": {"about": "Enthalpy at 298 K, partly from measurement. The gases and the solid's free atoms are in each method, in Gaussians, with rev-vdW-DF2's vibrations. It has no spin–orbit coupling, whose lowering of a heavy atom would put deposition further downhill. No rate or simulation uses it. Against the tabulated enthalpies of 12 reductions of gaseous halides and oxides by H₂, the mean absolute error was 0.46 eV (20% of the mean size) in ωB97M-V, 0.55 (23%) in ωB97M(2) and 0.35 (15%) in CCSD(T). So ωB97M-V missed our pass mark (0.5 eV and 15%). On the 26 reactions by which the slabs' methods were checked, the mean absolute error was 0.72 eV (21% of the mean size) in ωB97M-V, 0.85 (25%) in ωB97M(2) and 0.32 (9.4%) in CCSD(T). On the 3 that burn ligands, the mean absolute error was 1.68 eV (2.7% of the mean size) in ωB97M-V, 1.68 (2.7%) in ωB97M(2) and 0.32 (2.1%) in CCSD(T) (on the 1 that gave a value). No scored case had Rh or Ir.", "enthalpy_at_25_°C_eV": {"CCSD(T)": 1.58, "ωB97M-V": 1.03, "ωB97M(2)": 2.01}}}, "doses": [{"dose": "Ru(chd)(CO)3", "sum": "Ru(chd)(CO)3(g) → Ru(s) + C6H6(g) + 3 CO(g) + H2(g)", "steps": [{"step": "Ru(chd)(CO)3(g) → Ru(chd)(CO)3*", "rev-vdW-DF2": [-4.48, 0.0, 3.7, 3.7, 3.6], "r²SCAN+rVV10": [-5.22, 0.0, 3.7, 3.7, 3.6], "optB88-vdW": [-4.17, 0.0, 3.7, 3.7, 3.6], "RPBE": [-1.57, 0.0, 3.7, 3.7, 3.6]}, {"step": "Ru(chd)(CO)3* → Ru(cyclo[CH2CHCHCHCHCH])(CO)3* + H*", "rev-vdW-DF2": [-0.83, 0.29, 11.1, 11.4, 11.7], "r²SCAN+rVV10": [-0.91, 0.31, 10.9, 11.3, 11.5], "optB88-vdW": [-0.8, 0.37, 10.3, 10.8, 11.1], "RPBE": [-0.74, 0.41, 9.9, 10.4, 10.8], "bonds_at_the_saddle": "C–H 1.50 Å", "log10_prefactor": 14.0}, {"step": "Ru(cyclo[CH2CHCHCHCHCH])(CO)3* → Ru(CO)3* + cyclo[CH2CHCHCHCHCH]*", "rev-vdW-DF2": [-0.22, 0.52, 7.9, 8.9, 9.6], "r²SCAN+rVV10": [-0.2, 0.6, 7.0, 8.1, 8.9], "optB88-vdW": [-0.18, 0.44, 8.8, 9.6, 10.2], "RPBE": [-0.15, 0.37, 9.5, 10.2, 10.7], "bonds_at_the_saddle": "Ru–C 2.64 Å", "log10_prefactor": 13.4}, {"step": "cyclo[CH2CHCHCHCHCH]* → C6H6* + H*", "rev-vdW-DF2": [-0.8, 0.26, 10.2, 10.6, 10.9], "r²SCAN+rVV10": [-0.92, 0.22, 10.6, 10.9, 11.1], "optB88-vdW": [-0.66, 0.37, 9.1, 9.7, 10.1], "RPBE": [-0.6, 0.42, 8.5, 9.2, 9.6], "bonds_at_the_saddle": "C–H 1.16 Å", "log10_prefactor": 12.9}, {"step": "C6H6* → C6H6(g)", "rev-vdW-DF2": [2.67, 2.67, -11.5, -6.5, -3.0], "r²SCAN+rVV10": [3.08, 3.08, -15.8, -10.0, -6.0], "optB88-vdW": [2.39, 2.39, -8.5, -4.0, -0.9], "RPBE": [0.83, 0.83, 8.2, 9.7, 10.8], "log10_prefactor": 17.0}, {"step": "Ru(CO)3* → Ru(CO)2* + CO*", "rev-vdW-DF2": [-0.7, 0.04, 12.7, 12.8, 12.9], "r²SCAN+rVV10": [-0.81, 0.02, 13.0, 13.1, 13.1], "optB88-vdW": [-0.61, 0.0, 13.0, 13.1, 13.1], "RPBE": [-0.59, 0.0, 13.0, 13.1, 13.1], "bonds_at_the_saddle": "Ru–C 2.80 Å", "log10_prefactor": 13.2}, {"step": "Ru(CO)2* → Ru(CO)* + CO*", "rev-vdW-DF2": [-0.04, 0.39, 9.2, 9.9, 10.4], "r²SCAN+rVV10": [0.04, 0.43, 8.7, 9.5, 10.1], "optB88-vdW": [-0.06, 0.31, 9.9, 10.5, 11.0], "RPBE": [-0.16, 0.25, 10.6, 11.1, 11.4], "bonds_at_the_saddle": "Ru–C 3.05 Å", "log10_prefactor": 13.3}, {"step": "Ru(CO)* → Ru* + CO*", "rev-vdW-DF2": [-0.08, 0.18, 10.7, 11.1, 11.4], "r²SCAN+rVV10": [-0.01, 0.2, 10.5, 10.9, 11.2], "optB88-vdW": [-0.09, 0.08, 11.8, 12.0, 12.1], "RPBE": [-0.09, 0.04, 12.2, 12.3, 12.4], "bonds_at_the_saddle": "Ru–C 2.91 Å", "log10_prefactor": 12.7}, {"step": "CO* → CO(g)", "times": "3", "rev-vdW-DF2": [2.19, 2.19, -6.9, -2.9, -0.2], "r²SCAN+rVV10": [2.37, 2.37, -8.8, -4.5, -1.5], "optB88-vdW": [2.07, 2.07, -5.6, -1.8, 0.7], "RPBE": [1.63, 1.63, -0.9, 2.0, 4.0], "log10_prefactor": 16.3}, {"step": "2 H* → H2*, with no saddle by assumption", "note": "Many starts of H2* fell apart as they relaxed on the learned potential PET-MAD, so the simulation lets it split and rejoin with no saddle, beside any path that has one. DFT didn't test that.", "reaction_energy_eV": {"rev-vdW-DF2": 0.81, "r²SCAN+rVV10": 0.92, "optB88-vdW": 0.74, "RPBE": 0.74}}, {"step": "H2* → H2(g)", "rev-vdW-DF2": [0.53, 0.53, 9.0, 9.9, 10.5], "r²SCAN+rVV10": [0.68, 0.68, 7.4, 8.6, 9.4], "optB88-vdW": [0.47, 0.47, 9.6, 10.4, 10.9], "RPBE": [0.32, 0.32, 11.3, 11.8, 12.1], "log10_prefactor": 14.6}, {"step": "Ru* → Ru(s)", "reaction_energy_eV": {"rev-vdW-DF2": -0.82, "r²SCAN+rVV10": -0.86, "optB88-vdW": -0.75, "RPBE": -0.7}}]}]}, "competing_reactions": {"fastest_steps_of_each_reactant_and_ligand": {"Ru(chd)(CO)3*": [{"step": "Ru(chd)(CO)3* → Ru(cyclo[CH2CHCHCHCHCH])(CO)3* + H*", "values": "as above"}, {"step": "Ru(chd)(CO)3* → Ru(chd)(CO)2* + CO*", "note": "Its lowest proposed path had no saddle. Any further barrier is the height of a pose on that path over the lowest one.", "rev-vdW-DF2": [0.17, 10.9, 11.3, 11.5], "r²SCAN+rVV10": [-0.53, 0.29, 9.6, 10.2, 10.6], "optB88-vdW": [0.1, 11.6, 11.9, 12.0], "RPBE": [-0.86, 0.0, 12.8, 12.8, 12.8], "log10_prefactor": 12.8}, {"step": "Ru(chd)(CO)3* → Ru(CO)3* + chd*", "rev-vdW-DF2": [-0.37, 9.7, 10.2, 10.6], "r²SCAN+rVV10": [-0.4, 0.29, 9.6, 10.1, 10.5], "optB88-vdW": [-0.3, 0.21, 10.5, 10.9, 11.1], "RPBE": [-0.23, 0.16, 10.9, 11.2, 11.4], "bonds_at_the_saddle": "Ru–C 2.75 Å", "log10_prefactor": 12.7}, {"step": "Ru(chd)(CO)3* → Ru(chd)(CO)3(g)", "rev-vdW-DF2": [4.48, 4.48, -28.7, -20.2, -14.3], "r²SCAN+rVV10": [5.22, 5.22, -36.5, -26.7, -19.8], "optB88-vdW": [4.17, 4.17, -25.4, -17.5, -12.0], "RPBE": [1.57, 1.57, 2.3, 5.3, 7.5], "log10_prefactor": 19.2}], "N2H4*": [{"step": "N2H4* → 2 NH2*", "rev-vdW-DF2": [-2.09, 0.37, 10.0, 10.5, 10.9], "r²SCAN+rVV10": [-2.21, 0.44, 9.2, 9.9, 10.4], "optB88-vdW": [-2.13, 0.34, 10.2, 10.8, 11.1], "RPBE": [-2.0, 0.43, 9.3, 10.0, 10.5], "bonds_at_the_saddle": "N–N 1.82 Å", "log10_prefactor": 13.8}, {"step": "N2H4* → NH2NH* + H*", "rev-vdW-DF2": [-0.89, 0.73, 7.2, 8.2, 8.9], "r²SCAN+rVV10": [-1.0, 0.77, 6.7, 7.8, 8.6], "optB88-vdW": [-0.81, 0.78, 6.6, 7.8, 8.5], "RPBE": [-0.71, 0.85, 5.9, 7.2, 8.1], "bonds_at_the_saddle": "N–H 1.46 Å", "log10_prefactor": 14.6}, {"step": "N2H4* → N2H4(g)", "rev-vdW-DF2": [1.83, 1.83, -1.5, 1.7, 3.9], "r²SCAN+rVV10": [2.01, 2.01, -3.4, 0.1, 2.6], "optB88-vdW": [1.8, 1.8, -1.2, 2.0, 4.2], "RPBE": [0.96, 0.96, 7.7, 9.3, 10.4], "log10_prefactor": 17.8}], "chd*": [{"step": "chd* → cyclo[CH2CHCHCHCHCH]* + H*", "rev-vdW-DF2": [-0.67, 0.0, 13.0, 13.1, 13.1], "r²SCAN+rVV10": [-0.71, 0.03, 13.0, 13.1, 13.1], "optB88-vdW": [-0.68, 0.0, 13.0, 13.1, 13.1], "RPBE": [-0.65, 0.0, 13.0, 13.1, 13.1], "bonds_at_the_saddle": "C–H 1.39 Å", "log10_prefactor": 13.1}, {"step": "chd* → chd(g)", "rev-vdW-DF2": [2.73, 2.73, -10.9, -5.7, -2.2], "r²SCAN+rVV10": [3.18, 3.18, -15.7, -9.7, -5.5], "optB88-vdW": [2.5, 2.5, -8.4, -3.7, -0.4], "RPBE": [0.89, 0.89, 8.7, 10.4, 11.6], "log10_prefactor": 18.3}], "CO*": [{"step": "CO* → C* + O*", "rev-vdW-DF2": [-0.78, 1.51, -3.3, -0.5, 1.4], "r²SCAN+rVV10": [-0.95, 1.5, -3.2, -0.5, 1.4], "optB88-vdW": [-0.69, 1.59, -4.1, -1.3, 0.8], "RPBE": [-0.52, 1.73, -5.6, -2.5, -0.3], "bonds_at_the_saddle": "C–O 1.76 Å", "log10_prefactor": 12.7}, {"step": "CO* → CO(g)", "values": "as above"}]}, "the_precursor_alone": {"about": "One dose and purge of the precursor on the clean face at 400 °C, in rev-vdW-DF2's simulation.", "gases_given_off_less_taken_up_per_nm2": {"CO(g)": 190000, "Ru(chd)(CO)3(g)": -64000, "H2(g)": 64000, "C6H6(g)": 64000, "chd(g)": 310}, "left_on_each_nm2": {"CCHCHC*": 4.4, "C2*": 0.094}, "one_of_its_routes": "Ru(chd)(CO)3(g) → Ru(s) + C6H6(g) + 3 CO(g) + H2(g)", "steps": [{"step": "Ru(chd)(CO)3(g) → Ru(chd)(CO)3*", "values": "as above"}, {"step": "Ru(chd)(CO)3* → Ru(cyclo[CH2CHCHCHCHCH])(CO)3* + H*", "values": "as above"}, {"step": "Ru(cyclo[CH2CHCHCHCHCH])(CO)3* → Ru(CO)3* + cyclo[CH2CHCHCHCHCH]*", "values": "as above"}, {"step": "cyclo[CH2CHCHCHCHCH]* → C6H6* + H*", "values": "as above"}, {"step": "C6H6* → C6H6(g)", "values": "as above"}, {"step": "Ru(CO)3* → Ru(CO)2* + CO*", "values": "as above"}, {"step": "Ru(CO)2* → Ru(CO)* + CO*", "values": "as above"}, {"step": "Ru(CO)* → Ru* + CO*", "values": "as above"}, {"step": "CO* → CO(g)", "times": "3", "values": "as above"}, {"step": "2 H* → H2*, with no saddle by assumption", "values": "as above"}, {"step": "H2* → H2(g)", "values": "as above"}, {"step": "Ru* → Ru(s)", "values": "as above"}]}, "by_thermodynamics": {"about": "Each reactant's most favourable overall reaction by itself or with the film, whatever its rate, among the calculated solids and this network's gases, by rev-vdW-DF2's free energy at 300 °C.", "Ru(chd)(CO)3": {"reaction": "Ru(chd)(CO)3(g) → Ru(s) + 11/2 C(s) + 3/2 CO2(g) + 2 CH4(g)", "electronic energy, and free energy at 200, 300 and 400 °C with each gas at 1 bar, in eV": {"rev-vdW-DF2": [-3.62, -4.99, -5.26, -5.51], "r²SCAN+rVV10": [-3.72, -5.1, -5.36, -5.61], "optB88-vdW": [-3.59, -4.96, -5.23, -5.48], "RPBE": [-2.92, -4.29, -4.55, -4.81]}, "agreement": "The functionals agree on the sign at 300 °C, where they differ by up to 0.81 eV, or 16% of its mean size."}, "N2H4": {"reaction": "N2H4(g) → 2 H2(g) + N2(g)", "electronic energy, and free energy at 200, 300 and 400 °C with each gas at 1 bar, in eV": {"rev-vdW-DF2": [-0.21, -1.88, -2.13, -2.38], "r²SCAN+rVV10": [-0.06, -1.73, -1.98, -2.23], "optB88-vdW": [-0.34, -2.0, -2.25, -2.51], "RPBE": [-0.4, -2.07, -2.32, -2.57]}, "agreement": "The functionals agree on the sign at 300 °C, where they differ by up to 0.34 eV, or 16% of its mean size."}}, "decomposition_in_the_gas": {"method": "Single points in Gaussian bases in our DFT code, on PBE0-D3(BJ) structures, for the single steps that a search with the learned potential OrbMol-v2 found likeliest. Saddles have transition-state theory's rates, and bonds that break without one a ceiling, from rejoining at every collision. The rates are for 10 Pa of the vapour in 100 Pa of N2, and are forward ones alone, so less is lost where the products rejoin. Surfaces, chains and routes of several steps aren't counted, and can be far faster. Against 5 measured rates of silanes' and aluminium alkyls' eliminations at high pressure, the rates were off by a mean factor of 18.1 in ωB97M-V, 19.8 in PBE0-D3(BJ) and 86.0 in r²SCAN-D4. As free-energy barriers, in ωB97M-V, 8 differences between them of over 0.2 eV (0.68 on average) were 29% off, and 100% had the right sign. So ωB97M-V missed our pass mark (tenfold, with differences under 50% off and 85% right in sign). No transition metal's rate was checked, nor the slowing at low pressure. These rates aren't in the simulation.", "Ru(chd)(CO)3": {"fastest_at_400_°C": "Ru(chd)(CO)3 → Ru(chd)(CO)2 + CO", "doubts": ["A cyclic diene can pass its hydrogens to the metal and on to another ligand, or lose them as H2, in several steps, which the total lacks."], "log10 of a ceiling on the calculated channels' forward rate per second at 200, 300 and 400 °C": {"ωB97M-V": [0.9, 4.0, 5.7], "PBE0-D3(BJ)": [-1.1, 2.3, 4.6], "r²SCAN-D4": [-1.6, 1.9, 4.3], "ωB97M(2)": [-0.6, 2.7, 4.9], "CCSD(T)": [0.6, 3.7, 5.6]}}, "N2H4": {"fastest_at_400_°C": "N2H4 → 2 NH2", "doubts": ["The total lacks N2H4 → NHNH + H2, which has no rate but may be faster."], "log10 of a ceiling on the calculated channels' forward rate per second at 200, 300 and 400 °C": {"ωB97M-V": [-16.7, -11.6, -8.0], "PBE0-D3(BJ)": [-16.1, -11.1, -7.6], "r²SCAN-D4": [-13.5, -9.0, -5.9], "ωB97M(2)": [-16.8, -11.7, -8.1], "CCSD(T)": [-15.6, -10.7, -7.3]}}}}, "simulated_growth": {"about": "Simulated every 25 °C. Growth is the metal's atoms a nm² in the last cycle, and counts from 0.15. It's unlimited, as in chemical vapour deposition, if it's over 30 or if a dose of the precursor by itself still deposits over a quarter as much after 200 to 1,900 s of it, on the shared steps, which lack any traps or routes that this cycle's add. That deposit may then still be changing, by tenfold or more. What one reactant deposits otherwise is named at about that share, and etching is a net loss of the metal. Such rates assume an endless supply of gas. Self-limited growth needn't be saturated, since the cycle may clear the residues that stop a reactant by itself. A window is where growth is self-limited, the metal's share of the deposit is within 9 at.% of the film's, the precursor doesn't go on depositing with its residues, and no foreign solid is named. One is named only if it's favoured at the end of every dose (in unlimited growth, of the precursor's), among the elements and the incomplete set of compounds, nearly all binary, that were calculated. The face also has to hold over one atom a nm² of each of its foreign elements, even if only in whole ligands, so a solid may be favoured within a window too. Of several, the one that gains most for each of its atoms is named, though another may be more stable. All four functionals put every checked deposition from a halide, a carbonyl or RuO4 too far uphill, by about half of its enthalpy's mean size, so a lack of growth, or etching, may be false even where they agree.", "doubt": "As the precursor lands, a ligand already lets go of much of its hold on the metal, so its binding includes that, and its first barriers aren't those of the whole molecule. Whether a search finds such a form is partly chance, and can make similar precursors' binding differ by over 2 eV. The precursor's carbon has no sink in the model's main runs, so any that stays shuts the face, and limits the growth by assumption. A lack of deposition by the precursor alone, or a window's upper end, is therefore no sign that it's stable. In the other limit, if its carbon can also become graphite with no barrier, which may be too easy, the precursor alone first goes on depositing at 75 °C in rev-vdW-DF2. Only bare C atoms and chains become graphite, so any other fragments can jam the face, and delay that by over 100 K.", "rev-vdW-DF2": {"outcomes": {"50 °C": "no growth of Ru", "75 to 650 °C": "unlimited growth, with solid C favoured"}, "°C": [100, 150, 200, 250, 300, 350, 400], "Ru in a cycle": [2.2, 86, 1700, 18000, 110000, 130000, 62000], "Ru from the precursor alone, with no sink for its carbon": [2.2, 86, 1700, 18000, 77000, 1.0, 0], "Ru from the precursor alone, if its residues can form solids, and its carbon graphite, with no barrier": [2.2, 86, 1700, 18000, 110000, 130000, 120000], "C left in broken ligands by its first dose": [0, 0, 0, 0.013, 0.65, 8.9, 18], "at_50_°C_where_the_cycles_give_no_growth": {"left_on_each_nm2": {"CO*": 10, "NH*": 9.3, "H*": 9.0, "NHNH*": 0.1}, "most_limiting_step": "CO* → CO(g), in the dose and purge of N2H4. Its barrier on the bare face is 2.19 eV. Made ten times faster both ways, it raises the growth a few cycles later from 0.059 to 0.2, the most of 12 tried that pile up no residue. Over the last 20 of 200 more cycles the mean growth is 0.21 with that haste, and 0.063 without."}}, "r²SCAN+rVV10": {"outcomes": {"50 to 75 °C": "no growth of Ru", "100 to 650 °C": "unlimited growth, with solid C favoured"}, "°C": [100, 150, 200, 250, 300, 350, 400], "Ru in a cycle": [0.33, 12, 300, 4000, 33000, 120000, 120000], "Ru from the precursor alone, with no sink for its carbon": [0.27, 12, 300, 4000, 30000, 73000, 0], "Ru from the precursor alone, if its residues can form solids, and its carbon graphite, with no barrier": [0.27, 12, 300, 4000, 32000, 120000, 120000], "C left in broken ligands by its first dose": [0, 0, 0, 0.0058, 0.08, 1.6, 11], "at_75_°C_where_the_cycles_give_no_growth": {"left_on_each_nm2": {"H*": 12, "CO*": 11, "NH*": 9.6, "N*": 0.054}, "most_limiting_step": "CO* → CO(g), in the dose and purge of Ru(chd)(CO)3. Its barrier on the bare face is 2.37 eV. Made ten times faster both ways, it raises the growth a few cycles later from 0.025 to 0.15, the most of 13 tried that pile up no residue. Over the last 20 of 200 more cycles the mean growth is 0.16 with that haste, and 0.026 without."}}, "optB88-vdW": {"outcomes": {"50 °C": "no growth of Ru", "75 to 550 °C": "unlimited growth, with solid C favoured", "575 °C": "the equations couldn't be integrated", "600 to 650 °C": "unlimited growth, with solid C favoured"}, "°C": [100, 150, 200, 250, 300, 350, 400], "Ru in a cycle": [4.0, 160, 2900, 28000, 110000, 130000, 86000], "Ru from the precursor alone, with no sink for its carbon": [4.0, 160, 2900, 28000, 99000, 5.4, 0], "Ru from the precursor alone, if its residues can form solids, and its carbon graphite, with no barrier": [4.0, 160, 2900, 28000, 110000, 130000, 120000], "C left in broken ligands by its first dose": [0, 0, 0, 0, 0.21, 8.8, 18], "at_50_°C_where_the_cycles_give_no_growth": {"left_on_each_nm2": {"CO*": 10, "NH*": 9.6, "H*": 4.4}, "most_limiting_step": "CO* → CO(g), in the dose and purge of Ru(chd)(CO)3. Its barrier on the bare face is 2.07 eV. Made ten times faster both ways, it raises the growth a few cycles later from 0.1 to 0.32, the most of 12 tried that pile up no residue. Over the last 20 of 200 more cycles the mean growth is 0.32 with that haste, and 0.1 without."}}, "RPBE": {"outcomes": {"50 to 175 °C": "unlimited growth", "200 to 450 °C": "unlimited growth, with solid C favoured", "475 to 650 °C": "unlimited growth"}, "°C": [100, 150, 200, 250, 300, 350, 400], "Ru in a cycle": [17, 300, 1100, 2400, 2800, 1400], "Ru from the precursor alone, with no sink for its carbon": [17, 300, 0.77, 0.23, 0.014, 0.14], "Ru from the precursor alone, if its residues can form solids, and its carbon graphite, with no barrier": [17, 300, 2400, 7400, 8000, 2100, 490], "still_changing_in_the_last_cycle": "225 °C", "C left in broken ligands by its first dose": [0, 0, 0.026, 0.67, 7.4, 5.7, 4.4]}, "rev-vdW-DF2, if every adsorbate crowds every other": {"50 to 175 °C": "no growth of Ru", "200 to 225 °C": "unlimited growth", "250 to 650 °C": "unlimited growth, with solid C favoured"}}, "one_simulated_cycle": {"about": "Cycle 100 of rev-vdW-DF2's simulation at 75 °C, on each nm². Only the largest amounts are given.", "doses": [{"dose": "Ru(chd)(CO)3", "gases_given_off_less_taken_up": {"CO(g)": 0.94, "Ru(chd)(CO)3(g)": -0.38, "C6H6(g)": 0.38, "H2(g)": 0.31}, "left_after_its_purge": {"CO*": 10, "NH*": 8.7, "H*": 5.7, "N*": 1.0}}, {"dose": "N2H4", "gases_given_off_less_taken_up": {"H2(g)": 0.54, "N2H4(g)": -0.23, "N2(g)": 0.23, "CO(g)": 0.2}, "left_after_its_purge": {"CO*": 9.9, "NH*": 8.7, "H*": 5.5, "N*": 1.0}}]}, "simulated_window_up_to_400_°C": {"rev-vdW-DF2": "none", "r²SCAN+rVV10": "none", "optB88-vdW": "none", "RPBE": "none", "agreement": "No functional has one.", "rev-vdW-DF2, if every adsorbate crowds every other": "none"}}